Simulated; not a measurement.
{"formula": "La3TaO7", "space_group": "P-1", "property": "elastic stiffness", "method": {"name": "r²SCAN, from the stresses under strains of about 1% with the atoms relaxed, at 0 K", "program": "dft", "known_error": "In our tests of r²SCAN on semiconductors and insulators without moments, the bulk modulus was typically 6% from the measured one (167 crystals), and the shear modulus 4%, mostly too high (57)."}, "notes": ["The constants are the independent ones, in Voigt's notation, with x along a and y in the plane of a and b.", "The first three moduli are a polycrystal's, as Hill's means of Reuss's and Voigt's bounds, and they give the sound speeds and the Debye temperature. The hydrostatic bulk modulus is a single crystal's, in the limit of zero pressure. The minimum conductivity is Cahill's estimate of what vibrations alone would carry in the same solid fully disordered, at high temperature, and isn't the crystal's.", "An elastically stable crystal can still have unstable vibrations.", "The values leave out spin–orbit coupling.", "The remaining notes are on the crystal's structure and ground state.", "In a wide-gap oxide of Ti, V, Nb, Ta, Mo or W, the gap in r²SCAN is typically 0 to 15% below the measured edge of absorption, by our tests."], "values": {"bulk_modulus_GPa": 148, "shear_modulus_GPa": 69.3, "young_modulus_GPa": 180, "poisson_ratio": 0.3, "elastically_stable": true, "elastic_constants_GPa": {"C11": 234, "C12": 104, "C13": 111, "C22": 209, "C23": 97.5, "C33": 277, "C44": 66.1, "C55": 84.3, "C66": 66.8, "C14": 3.7, "C15": -1.8, "C16": 1.7, "C24": 4.6, "C25": -7.4, "C26": 10.4, "C34": 21.4, "C35": 0.9, "C36": 1.0, "C45": -2.4, "C46": -5.3, "C56": 6.5}, "density_g_per_cm3": 7.02, "hydrostatic_bulk_modulus_GPa": 145, "bulk_modulus_bounds_GPa": [145, 150], "shear_modulus_bounds_GPa": [67.9, 70.7], "universal_anisotropy_index": 0.23, "bulk_over_shear_modulus": 2.13, "young_moduli_along_x_y_z_GPa": [165, 151, 205], "linear_compressibilities_along_x_y_z_per_TPa": [2.13, 2.95, 1.79], "longitudinal_sound_speed_km_per_s": 5.85, "transverse_sound_speed_km_per_s": 3.14, "mean_sound_speed_km_per_s": 3.51, "debye_temperature_K": 421, "minimum_lattice_thermal_conductivity_W_per_m_K": 1.1}, "structure": {"cell": {"a": 6.676, "b": 6.736, "c": 7.867, "alpha": 73.07, "beta": 89.94, "gamma": 83.23}, "sites": [["La", "2i", 0.2541, 0.4673, 0.3861], ["La", "2i", 0.2564, 0.4738, 0.8802], ["La", "2i", 0.4563, 0.9923, 0.2507], ["Ta", "1a", 0, 0, 0], ["Ta", "1b", 0, 0, 0.5], ["O", "2i", 0.0602, 0.9839, 0.2545], ["O", "2i", 0.0785, 0.6875, 0.0667], ["O", "2i", 0.079, 0.6864, 0.5893], ["O", "2i", 0.2804, 0.0662, 0.9556], ["O", "2i", 0.2797, 0.068, 0.5109], ["O", "2i", 0.4377, 0.3534, 0.1622], ["O", "2i", 0.4496, 0.3666, 0.6586]], "relaxed_in": "r²SCAN", "starting_structure": "a guess, made by putting other elements into another crystal's structure, and relaxing or resizing it with learned potentials"}, "ground_state": {"method": "r²SCAN", "program": "dft", "energy_above_hull_meV_per_atom": 9, "magnetic_order": "none"}, "notes_on_the_results": {"notes": ["The remaining notes are on the crystal's structure and ground state.", "The crystal lies 9 meV per atom above another structure of this formula, one from the Materials Project in space group Cmcm."]}, "run_times": {"this_property": ["r²SCAN relaxation in a fixed cell for the elastic constants, 13 runs (22 atoms, 72 k-points): from 20 s (3 steps) to 42 s (5 steps) on 16 vCPUs (AMD EPYC), summing to 7.2 min."]}}